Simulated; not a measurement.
{"material": "ZrIr₂ on AlN(10-10)", "family": "contacts to nitride semiconductors", "design": {"semiconductor": "AlN", "face": "(10-10)", "contact": "ZrIr2"}, "name": "ZrIr₂ on AlN(10-10)", "semiconductor": "AlN", "semiconductor_face": "(10-10)", "contact": "ZrIr2", "contact_structure": "relaxed from COD 1522490", "contact_space_group": "Fd-3m", "spin": "none, so any magnetic order is left out", "terminating_element": null, "segregated_element": null, "method": "Periodic cells of alternating semiconductor and contact, each with two interfaces and its own orientation of the contact, which takes the strain. The learned potential PET-MAD chose each cell's endings and arrangement. Our DFT code then relaxed all but the semiconductor's middle in r²SCAN (PAW, 480 eV). A barrier joins r²SCAN's Fermi level to the bulk's HSE06 band edges through the electrostatic potential in that middle, with spin–orbit coupling in the valence edge. It and the interface energy are means of the cell's two interfaces. The interface energy is against the bulk semiconductor and the strained contact, whose strain energy is the learned potential's, at the chemical potentials given, which are in the middle of any range that is left free, and against the pure element for any added atoms. That with no reservoir has each cell at the potentials that favour it least, of those that the two crystals allow. A relaxation has settled once its forces are under 0.12 eV/Å and the next step promises under 0.03 eV, or once they are under 0.35 eV/Å and two steps have gained under 0.03 eV.", "check_against_measurements": {"summary": "This method failed its comparison with measurements on such contacts. Against published electron barriers of 13 contacts on GaN and AlN, it was 1.16 eV off (root mean square), though studies of n-type and p-type layers differ by more than that among themselves. Within one study, the difference between two contacts was 1.00 eV off, which is worse than the 0.42 eV of predicting none. AlGaN₂, BN, most compounds and interface energies are unchecked. That comparison came before the search was made to favour stoichiometric faces, and a rerun of most of its cases was still worse than predicting none. The calculated gaps of GaN and AlN are 3.15 and 5.61 eV, against a measured 3.43 (Liu et al., MRS Proceedings) and 6.02 (Physical Review B 82, 075208, 2010). So these values are this method's, and aren't known to be a real contact's.", "properties": {}}, "notes": ["with one cell, the barrier is that of the arrangement found, and another search could give a different one", "every interface is clean and at 0 K; the search lets the outer 3 to 4 Å of each crystal mix, which for a reactive metal can take up most or all of the contact, as that may be only 11 Å thick", "the search is short and can miss the lowest arrangement, and the barriers have no image lowering or band bending", "the k-mesh is shifted to leave out the zone's centre, so states at a band's very edge aren't sampled; a negative barrier means that the Fermi level lies in the band, and its size is rough", "VASP supplied the band edges' small steps from the k-mesh to the true extrema, and the spin–orbit shift", "in choosing the cells, any more or less N than a stoichiometric face has was priced at whichever end of the semiconductor's range of chemical potentials favours it least"], "electron_barrier_eV": 3.32, "hole_barrier_eV": 2.28, "hse06_band_gap_eV": 5.61, "interface_energy_J_per_m2": 2.05, "interface_energy_with_no_reservoir_J_per_m2": 2.05, "values_are": "means over the cells", "cells_without_a_result": 0, "barrier_standard_error_eV": 0.27, "barrier_standard_error_is": "from the 0.27 eV by which such a contact's cells usually scatter", "chemical_potentials_against_the_elements_eV": {"Al": -1.63, "N": -1.63, "Zr": -1.12, "Ir": -0.56}, "cells": [{"contact_face": "(111)", "contact_strains_percent": [3.0, -4.8], "area_angstrom2": 46.3, "formula": "Al54Ir28N54Zr14", "electron_barrier_eV": 3.32, "hole_barrier_eV": 2.28, "interface_energy_J_per_m2": 2.05, "k_mesh": [6, 4, 1], "largest_force_eV_per_angstrom": 0.106, "relaxation_settled": true, "thickest_mixed_layer_angstrom": 0.0, "contact_atoms": 42, "contact_atoms_over_3.6_angstrom_from_the_semiconductors": 30, "structure_from_the_learned_potential": {"lattice_angstrom": [[0.0, 4.974, 0.0], [-9.318, 0.0, 0.0], [3.267, 0.013, 39.798]], "species": ["Ir", "Ir", "Ir", "Ir", "Ir", "Ir", "Zr", "Zr", "Ir", "Ir", "Ir", "Zr", "N", "Al", "Al", "Al", "N", "N", "N", "Al", "Al", "Al", "N", "N", "Al", "N", "N", "N", "Al", "Al", "N", "N", "N", "Al", "Al", "Al", "Al", "N", "Al", "N", "Al", "N", "Al", "N", "Al", "N", "Al", "N", "Al", "N", "Al", "N", "Al", "N", "Al", "N", "Al", "N", "Al", "N", "Al", "N", "Al", "N", "Al", "N", "Al", "N", "Al", "N", "Al", "N", "Al", "N", "Al", "N", "Al", "N", "Al", "N", "Al", "N", "Al", "N", "Al", "N", "Al", "N", "Al", "N", "Al", "N", "Al", "N", "Al", "N", "Al", "Al", "Al", "N", "N", "N", "Al", "N", "N", "Al", "N", "Al", "N", "Al", "Al", "N", "Al", "N", "N", "N", "Al", "Al", "Al", "N", "Zr", "Ir", "Ir", "Ir", "Zr", "Zr", "Ir", "Ir", "Ir", "Ir", "Ir", "Ir", "Zr", "Zr", "Ir", "Ir", "Zr", "Zr", "Ir", "Ir", "Ir", "Ir", "Ir", "Ir", "Zr", "Zr", "Ir", "Ir", "Zr", "Zr"], "cartesian_positions_angstrom": [[-0.633, 1.562, -15.752], [-5.245, 3.948, -15.48], [-7.858, 3.128, -15.72], [-3.205, 0.6, -15.515], [-5.777, 1.442, -15.721], [-1.07, 4.016, -15.364], [-8.097, 0.398, -14.126], [-2.976, 2.921, -13.453], [-4.903, 0.517, -13.367], [-1.623, 0.553, -13.334], [-9.172, 2.825, -13.264], [-6.292, 2.857, -13.167], [-3.115, 3.11, -11.278], [-3.106, 5.014, -11.25], [-0.065, 4.977, -11.233], [-6.167, 0.057, -11.172], [0.004, 3.101, -11.173], [-6.218, 3.136, -11.096], [-7.784, 0.607, -10.371], [-1.57, 2.504, -10.356], [-4.631, 2.518, -10.315], [-7.785, 2.499, -10.302], [-1.574, 0.623, -10.29], [-4.622, 0.633, -10.28], [-7.774, 4.976, -8.527], [-1.559, 3.085, -8.545], [-7.774, 3.082, -8.518], [-4.646, 3.09, -8.518], [-1.56, 4.977, -8.499], [-4.646, 4.981, -8.488], [-6.219, 0.6, -7.639], [-9.318, 0.599, -7.632], [-3.101, 0.603, -7.61], [-6.211, 2.502, -7.624], [-0.01, 2.499, -7.623], [-3.099, 2.5, -7.616], [-6.214, 0.013, -5.828], [-6.211, 3.087, -5.835], [-3.104, 0.012, -5.816], [-3.104, 3.089, -5.83], [0.001, 0.013, -5.827], [-0.003, 3.087, -5.834], [-7.765, 2.501, -4.931], [-7.765, 0.602, -4.931], [-4.659, 2.501, -4.931], [-4.659, 0.602, -4.931], [-1.553, 2.501, -4.931], [-1.553, 0.602, -4.931], [-4.659, 0.014, -3.138], [-4.659, 3.089, -3.138], [-1.553, 0.014, -3.138], [-1.553, 3.089, -3.138], [-7.765, 0.014, -3.138], [-7.765, 3.089, -3.138], [-6.212, 2.501, -2.242], [-6.212, 0.602, -2.242], [-3.106, 2.501, -2.242], [-3.106, 0.602, -2.242], [0.0, 2.501, -2.242], [0.0, 0.602, -2.242], [-3.106, 0.014, -0.448], [-3.106, 3.089, -0.448], [0.0, 0.014, -0.448], [0.0, 3.089, -0.448], [-6.212, 0.014, -0.448], [-6.212, 3.089, -0.448], [-4.659, 2.501, 0.448], [-4.659, 0.602, 0.448], [-1.553, 2.501, 0.448], [-1.553, 0.602, 0.448], [-7.765, 2.501, 0.448], [-7.765, 0.602, 0.448], [-1.553, 0.014, 2.242], [-1.553, 3.089, 2.242], [-7.765, 0.014, 2.242], [-7.765, 3.089, 2.242], [-4.659, 0.014, 2.242], [-4.659, 3.089, 2.242], [-3.106, 2.501, 3.138], [-3.106, 0.602, 3.138], [0.0, 2.501, 3.138], [0.0, 0.602, 3.138], [-6.212, 2.501, 3.138], [-6.212, 0.602, 3.138], [0.0, 0.014, 4.931], [0.0, 3.089, 4.931], [-6.212, 0.014, 4.931], [-6.212, 3.089, 4.931], [-3.106, 0.014, 4.931], [-3.106, 3.089, 4.931], [-1.553, 2.501, 5.826], [-1.55, 0.602, 5.834], [-7.766, 2.5, 5.816], [-7.767, 0.603, 5.829], [-4.656, 2.501, 5.828], [-4.66, 0.602, 5.835], [-7.771, 4.989, 7.616], [-4.659, 4.99, 7.623], [-1.544, 4.988, 7.623], [-7.769, 3.092, 7.608], [-4.652, 3.088, 7.638], [-1.551, 3.087, 7.632], [-6.224, 2.497, 8.487], [-6.224, 0.606, 8.517], [-3.098, 0.599, 8.517], [-9.308, 2.494, 8.5], [-9.312, 0.602, 8.544], [-3.097, 2.494, 8.526], [-6.248, 3.123, 10.277], [-6.238, 5.008, 10.315], [-3.085, 4.99, 10.302], [-9.295, 3.114, 10.291], [-9.3, 4.995, 10.355], [-3.088, 3.098, 10.368], [-4.652, 0.656, 11.097], [-1.558, 0.618, 11.169], [-4.704, 2.552, 11.169], [-1.49, 2.494, 11.23], [-7.761, 2.534, 11.252], [-7.753, 0.629, 11.277], [-4.584, 0.39, 13.168], [-1.7, 0.358, 13.266], [-9.263, 3.037, 13.325], [-5.953, 3.016, 13.377], [-7.91, 0.43, 13.447], [-2.783, 2.901, 14.127], [-0.481, 1.538, 15.362], [-5.095, 3.951, 15.729], [-7.668, 3.102, 15.503], [-3.01, 0.654, 15.723], [-0.921, 4.058, 15.75], [-5.624, 1.483, 15.502], [-7.711, 0.42, 16.939], [-3.068, 2.948, 17.296], [-4.682, 0.508, 17.787], [-9.182, 2.694, 17.708], [-6.176, 2.938, 18.276], [-1.356, 0.474, 18.292], [-3.482, 1.488, 19.908], [-8.299, 4.256, 19.611], [-6.135, 0.716, 19.98], [-1.468, 3.201, 19.815], [-4.121, 3.974, 19.903], [-8.62, 1.768, 20.183], [-6.25, 2.962, 21.501], [-1.431, 0.456, 21.521], [-2.901, 2.998, 22.021], [-7.734, 0.207, 22.087], [-4.537, 0.46, 22.504], [-9.217, 2.908, 22.853]]}, "structure_relaxed_in_r2scan": {"lattice_angstrom": [[0.0, 4.974, 0.0], [-9.318, 0.0, 0.0], [3.394, 0.032, 39.908]], "species": ["Ir", "Ir", "Ir", "Ir", "Ir", "Ir", "Zr", "Zr", "Ir", "Ir", "Ir", "Zr", "N", "Al", "Al", "Al", "N", "N", "N", "Al", "Al", "Al", "N", "N", "Al", "N", "N", "N", "Al", "Al", "N", "N", "N", "Al", "Al", "Al", "Al", "N", "Al", "N", "Al", "N", "Al", "N", "Al", "N", "Al", "N", "Al", "N", "Al", "N", "Al", "N", "Al", "N", "Al", "N", "Al", "N", "Al", "N", "Al", "N", "Al", "N", "Al", "N", "Al", "N", "Al", "N", "Al", "N", "Al", "N", "Al", "N", "Al", "N", "Al", "N", "Al", "N", "Al", "N", "Al", "N", "Al", "N", "Al", "N", "Al", "N", "Al", "N", "Al", "Al", "Al", "N", "N", "N", "Al", "N", "N", "Al", "N", "Al", "N", "Al", "Al", "N", "Al", "N", "N", "N", "Al", "Al", "Al", "N", "Zr", "Ir", "Ir", "Ir", "Zr", "Zr", "Ir", "Ir", "Ir", "Ir", "Ir", "Ir", "Zr", "Zr", "Ir", "Ir", "Zr", "Zr", "Ir", "Ir", "Ir", "Ir", "Ir", "Ir", "Zr", "Zr", "Ir", "Ir", "Zr", "Zr"], "cartesian_positions_angstrom": [[-0.721, 1.526, -15.825], [-5.311, 3.885, -15.545], [-7.936, 3.058, -15.809], [-3.277, 0.526, -15.469], [-5.844, 1.382, -15.875], [-1.093, 3.983, -15.447], [-8.101, 0.373, -14.251], [-2.944, 2.875, -13.403], [-5.081, 0.55, -13.488], [-1.567, 0.548, -13.416], [-9.196, 2.828, -13.235], [-6.376, 2.852, -13.197], [-3.109, 3.123, -11.277], [-3.05, 5.049, -11.262], [-0.075, 5.013, -11.258], [-6.148, 0.08, -11.215], [-0.001, 3.122, -11.171], [-6.217, 3.144, -11.123], [-7.776, 0.62, -10.371], [-1.564, 2.505, -10.341], [-4.637, 2.522, -10.33], [-7.779, 2.509, -10.313], [-1.558, 0.63, -10.239], [-4.599, 0.637, -10.28], [-7.768, 4.99, -8.552], [-1.556, 3.094, -8.528], [-7.771, 3.092, -8.519], [-4.643, 3.097, -8.522], [-1.553, 4.987, -8.486], [-4.638, 4.991, -8.506], [-6.213, 0.604, -7.64], [-9.306, 0.604, -7.619], [-3.101, 0.607, -7.595], [-6.207, 2.507, -7.636], [-0.003, 2.502, -7.627], [-3.1, 2.502, -7.62], [-6.214, 0.017, -5.839], [-6.211, 3.089, -5.834], [-3.106, 0.013, -5.817], [-3.105, 3.09, -5.824], [0.004, 0.014, -5.83], [-0.002, 3.089, -5.829], [-7.765, 2.501, -4.931], [-7.765, 0.602, -4.931], [-4.659, 2.501, -4.931], [-4.659, 0.602, -4.931], [-1.553, 2.501, -4.931], [-1.553, 0.602, -4.931], [-4.659, 0.014, -3.138], [-4.659, 3.089, -3.138], [-1.553, 0.014, -3.138], [-1.553, 3.089, -3.138], [-7.765, 0.014, -3.138], [-7.765, 3.089, -3.138], [-6.212, 2.501, -2.242], [-6.212, 0.602, -2.242], [-3.106, 2.501, -2.242], [-3.106, 0.602, -2.242], [0.0, 2.501, -2.242], [0.0, 0.602, -2.242], [-3.106, 0.014, -0.448], [-3.106, 3.089, -0.448], [0.0, 0.014, -0.448], [0.0, 3.089, -0.448], [-6.212, 0.014, -0.448], [-6.212, 3.089, -0.448], [-4.659, 2.501, 0.448], [-4.659, 0.602, 0.448], [-1.553, 2.501, 0.448], [-1.553, 0.602, 0.448], [-7.765, 2.501, 0.448], [-7.765, 0.602, 0.448], [-1.553, 0.014, 2.242], [-1.553, 3.089, 2.242], [-7.765, 0.014, 2.242], [-7.765, 3.089, 2.242], [-4.659, 0.014, 2.242], [-4.659, 3.089, 2.242], [-3.106, 2.501, 3.138], [-3.106, 0.602, 3.138], [0.0, 2.501, 3.138], [0.0, 0.602, 3.138], [-6.212, 2.501, 3.138], [-6.212, 0.602, 3.138], [0.0, 0.014, 4.931], [0.0, 3.089, 4.931], [-6.212, 0.014, 4.931], [-6.212, 3.089, 4.931], [-3.106, 0.014, 4.931], [-3.106, 3.089, 4.931], [-1.557, 2.502, 5.829], [-1.552, 0.603, 5.828], [-7.765, 2.5, 5.817], [-7.766, 0.604, 5.823], [-4.658, 2.504, 5.839], [-4.66, 0.603, 5.834], [-7.774, 4.991, 7.619], [-4.667, 4.996, 7.635], [-1.553, 4.991, 7.627], [-7.773, 3.096, 7.593], [-4.661, 3.094, 7.639], [-1.568, 3.093, 7.619], [-6.236, 2.509, 8.505], [-6.232, 0.615, 8.52], [-3.104, 0.609, 8.518], [-9.321, 2.504, 8.485], [-9.318, 0.612, 8.527], [-3.106, 2.508, 8.551], [-6.279, 3.131, 10.277], [-6.242, 5.016, 10.328], [-3.1, 5.001, 10.312], [-9.319, 3.123, 10.238], [-9.314, 4.998, 10.34], [-3.102, 3.113, 10.37], [-4.662, 0.666, 11.12], [-1.56, 0.642, 11.168], [-4.73, 2.574, 11.211], [-1.486, 2.532, 11.254], [-7.827, 2.57, 11.26], [-7.77, 0.644, 11.276], [-4.516, 0.38, 13.194], [-1.692, 0.357, 13.233], [-9.326, 3.048, 13.409], [-5.813, 3.05, 13.478], [-7.945, 0.402, 13.402], [-2.794, 2.877, 14.242], [-0.484, 1.516, 15.442], [-5.056, 3.892, 15.864], [-7.62, 3.036, 15.464], [-2.962, 0.593, 15.801], [-0.862, 4.033, 15.812], [-5.589, 1.42, 15.539], [-7.671, 0.386, 16.915], [-3.046, 2.904, 17.414], [-4.604, 0.517, 17.851], [-9.112, 2.68, 17.754], [-6.176, 2.883, 18.298], [-1.282, 0.445, 18.356], [-3.42, 1.426, 19.999], [-8.281, 4.254, 19.663], [-6.116, 0.649, 19.978], [-1.407, 3.136, 19.909], [-4.102, 3.912, 19.906], [-8.559, 1.767, 20.24], [-6.235, 2.933, 21.539], [-1.34, 0.401, 21.599], [-2.903, 3.01, 22.048], [-7.714, 0.196, 22.145], [-4.468, 0.421, 22.484], [-9.155, 2.879, 22.987]]}}], "run_times": ["structure search with the learned potential PET-MAD (150 atoms): 559 s on 16 vCPUs (AMD EPYC).", "r²SCAN relaxation in our DFT code (150 atoms): 255 s on 16 vCPUs (Intel Xeon).", "r²SCAN single point in our DFT code (150 atoms): 706 s on 16 vCPUs (Intel Xeon)."]}